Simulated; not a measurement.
{"fragment": "MoOBr3", "formula": "MoOBr3", "covered_by": "O*, 9 in the cell, or 8.0 a nm²", "face": "Mo(110)", "about": "Part of a network of reactions for the thermal atomic layer deposition of Mo on itself. The slab was cut from the crystal at rev-vdW-DF2's lattice (a = 3.149 Å), and is 6.7 Å thick, with its lowest 50% of atoms held. In rev-vdW-DF2's tests of this slab with Cl, CO and an adatom, a finer k-mesh than the energies' moved an energy of adsorption by up to 0.03 eV (1.5%), a wider cell (where the site was the same) by 0.02 eV (0.8%), and more held layers by 0.02 eV (0.9%), where the percentages are of those energies' mean size. ", "method": "Plane-wave PAW DFT in our DFT code. rev-vdW-DF2 made the structures and vibrations, from starts that learned potentials proposed, and r²SCAN+rVV10, optB88-vdW and RPBE are single points on those structures. optB88-vdW is close kin to rev-vdW-DF2, so their agreement shows little. RPBE has no dispersion, so it binds large fragments too weakly, to the slab and to each other. A star marks what is adsorbed. Energies are electronic, with no zero-point energy unless they say so. PET-MAD ran with D3 dispersion. The slab is Mo64, with its lowest 32 atoms held, in a cell of 1.12 nm² by 22.5 Å, with a dipole correction. Its k-mesh is 2×2 shifted for structures and 3×3 for energies, which are extrapolated from a Gaussian smearing of 0.2 eV. Each energy had a search for lower electronic states. rev-vdW-DF2's also tested for a magnet, and the other methods have spin only where it found one. In a bond or a structure the slab's atoms are marked (s) and the layer's (l), and z is from the slab's highest atom under the layer alone. Atoms count as bonded within 1.22 times the sum of their covalent radii plus 0.1 Å, and hollows of different stacking aren't told apart. Wavenumbers are with the slab held still, so by the reduced mass the stretch of a bond to one of its atoms is too low, by up to about half where that atom is much the lighter. The layer is held still too, so the stretch of a heavy atom's bond to one of its light atoms can be several times too low. The layer's copies are spectators, and whatever the equation names is added to them. Every structure has that same count, which stay whole on the slab but are arranged anew, and its energy is taken against the layer alone, as its own search arranged it, which needn't be the lowest way. What is added can squeeze the spectators into the rest of a small cell, which can cost more than on a wide face at this coverage. Only a metal atom that is added, bare or in a complex, may bond to spectators, and not if one of its ligands is their like. Any other bond to one counts as another species, and so as another step. Whether such a layer would form, or last at a process's temperature, isn't tested here.", "the_layer_alone_in_rev-vdW-DF2": {"copies_by_their_bonds": {"O to 3 Mo": 9}}, "known_errors": ["Against 9 binding energies of H, O and small molecules on Ru, Rh and Ir, derived from measurements, the mean absolute error was 0.33 eV (29% of the mean size) in rev-vdW-DF2, 0.49 (43%) in r²SCAN+rVV10, 0.33 (29%) in optB88-vdW and 0.29 (25%) in RPBE. In rev-vdW-DF2, all of them were too strong. RPBE's error is mostly that of NH₃ and two alkanes, which it binds too weakly or not at all. In rev-vdW-DF2, 7 differences between them of over 0.2 eV (0.61 on average) were 25% off, and 100% had the right sign. So rev-vdW-DF2 missed our pass mark (0.2 eV and 25%, with differences under 50% off and 85% right in sign). Trends between faces are barely tested. No measured case had a halogen, a precursor or a large ligand, or was on Mo or a compound.", "In all 26 whole reactions that were checked against tabulated enthalpies (of metal halides, carbonyls and RuO₄), all four methods put the way from the gaseous precursor to the film too far uphill, by a mean 1.6 to 1.9 eV a molecule (47% to 57% of the mean size). Their spread doesn't show this error, and how it's shared among the steps is unknown.", "That check is of clean faces. Among spectators only two values were checked, water's binding among O on Ru and CO's barrier to burning among O on Rh (with 0.44 of a layer, against the measured 0.5), and the mean absolute error was 0.18 eV (20% of the mean size) in rev-vdW-DF2, 0.33 (37%) in r²SCAN+rVV10, 0.18 (21%) in optB88-vdW and 0.27 (30%) in RPBE. These are too few for a pass.", "A lower arrangement may exist. A fragment that is no step's reactant has seldom had such a start.", "Of 161 random states and tops on covered faces, a search twice as long from another seed found one lower by over 0.1 eV for 29 (18%), by 1.12 eV at most, and only a higher one for 25. It found one for 1 of the 2 that had none.", "In 14 random cases with no spin in the narrower cells, VASP's r²SCAN+rVV10 gave the saddles' heights over their two ends within 0.008 eV of this program's on average (1.0% of their mean size), and 0.04 eV at worst."], "search": "The learned potential PET-MAD relaxed 56 starts, and then 32 changes to the lowest. Some were set aside, as it bonded to a spectator (10 starts). Another learned potential relaxed the lowest again. DFT relaxed 5 of the proposed structures.", "reaction": "MoOBr3(g) → MoOBr3*", "its_energy_eV": {"covered": {"rev-vdW-DF2": -4.18, "r²SCAN+rVV10": -4.53, "optB88-vdW": -3.97, "RPBE": -1.63, "range": "2.90 eV, 81% of their mean size (0.56 eV without RPBE)", "signs": "agree"}, "clean": {"rev-vdW-DF2": -5.92, "r²SCAN+rVV10": -6.42, "optB88-vdW": -5.81, "RPBE": -3.7}}, "rise_from_the_clean_face_eV": {"rev-vdW-DF2": 1.75, "r²SCAN+rVV10": 1.89, "optB88-vdW": 1.84, "RPBE": 2.06, "range": "0.31 eV, 16% of their mean size (0.14 eV without RPBE)", "signs": "agree"}, "in_rev-vdW-DF2": {"bonded": "Mo to 4 Mo; Br to 3 Mo; Br to 2 Mo (×2); O to 3 Mo", "bonded_on_the_clean_face": "Mo to 4 Mo; Br to 2 Mo; Br to 3 Mo (×2); O to 3 Mo", "bonds_to_the_slab_Å": {"Mo1–Mo(s)": [2.52, 2.64, 2.72, 3.0], "Br2–Mo(s)": [2.73, 2.95, 2.99], "Br3–Mo(s)": [2.71, 3.07], "Br4–Mo(s)": [2.72, 2.93], "O5–Mo(s)": [2.07, 2.11, 2.25]}, "own_bonds_Å": {"Mo1–Br2": 2.71, "Mo1–Br3": 2.61, "Mo1–Br4": 2.58, "Mo1–O5": 2.12}, "bader_charge_e": -1.6, "bader_charges_e": {"Mo1": 0.75, "Br2": -0.43, "Br3": -0.42, "Br4": -0.42, "O5": -1.07}, "work_function_eV": {"the_layer_alone": 5.43, "with_it": 5.24}, "wavenumbers_cm-1": "42 58 62 75 102 113 118 124 159 168 214 245 337 407 513", "to_the_nearest_spectators_Å": ["O5–O(l) 2.78", "Br3–O(l) 3.08", "Br4–O(l) 3.12"], "structure_Å": "Mo1 0.00 0.00 1.70; Br2 2.67 -0.04 2.17; Br3 -0.22 -2.52 2.35; Br4 0.16 2.51 2.28; O5 -2.04 -0.20 1.17; Mo(s) -0.97 -1.18 -0.31; Mo(s) -1.87 1.42 -0.17; Mo(s) 1.69 -0.96 -0.21; Mo(s) 0.88 1.62 -0.19; Mo(s) 4.41 -0.99 -0.01; Mo(s) 3.52 1.62 -0.17; Mo(s) -0.08 -3.65 -0.10; Mo(s) -0.02 4.15 -0.15; Mo(s) -3.69 -1.08 -0.08; O(l) -3.12 2.36 1.07; O(l) -0.48 -5.30 1.05; O(l) 1.39 5.08 1.02"}, "run_times": ["a search for a fragment's layers with the learned potential PET-MAD (89 atoms): 1,288 s on 16 vCPUs (AMD EPYC).", "anneals by molecular dynamics, and relaxations with a learned potential, and not DFT (73 atoms): 126 s on one shared H100.", "relaxations with a learned potential, and not DFT, 2 runs (73 to 78 atoms): 1 s each on one shared H100.", "rev-vdW-DF2 relaxation of a slab in our DFT code, 10 runs (73 to 78 atoms): 36 to 217 s each on 16 vCPUs (AMD EPYC, Intel Xeon).", "rev-vdW-DF2 single point on a slab in our DFT code, with a search for lower electronic states, 4 runs (73 to 78 atoms): 18 to 519 s each on 16 vCPUs (AMD EPYC, Intel Xeon).", "a search for a fragment's poses with the learned potential PET-MAD (69 atoms): 373 s on 16 vCPUs (AMD EPYC).", "a search for a fragment's poses among spectators with the learned potential PET-MAD (78 atoms): 237 s on 16 vCPUs (AMD EPYC).", "r²SCAN+rVV10 single point on a slab in our DFT code, with a search for lower electronic states, 2 runs (73 to 78 atoms): 95 to 193 s each on 16 vCPUs (AMD EPYC).", "optB88-vdW single point on a slab in our DFT code, with a search for lower electronic states, 2 runs (73 to 78 atoms): 36 to 48 s each on 16 vCPUs (AMD EPYC).", "RPBE single point on a slab in our DFT code, with a search for lower electronic states, 2 runs (73 to 78 atoms): 32 to 35 s each on 16 vCPUs (AMD EPYC).", "rev-vdW-DF2 force constants of an adsorbate by finite differences in our DFT code (78 atoms): 869 s on 16 vCPUs (Intel Xeon)."]}